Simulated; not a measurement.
{"formula": "Pb2NbO2(SeO3)2Cl", "space_group": "P2_1", "property": "point defect", "of": {"defect": "Cl vacancy"}, "method": {"name": "DD-RSH-CAM supercell at one k-point, with the atoms held where r²SCAN left them after a search in PBEsol, and corrected for its size", "program": "VASP 6.6.1, with our DFT code for the band gap and the permittivities, and pydefect 0.10.1 for the correction", "known_error": "Seven anion vacancies' levels were 0.2 eV from measured ones on average."}, "notes": ["Charges from +1 to −1 were calculated, in a supercell of 56 atoms whose images lie 10.2 Å apart. There, at one mean-value k-point, away from Γ, VASP relaxed five defect structures with PBEsol, and then, with r²SCAN, the best at each charge that the defect held. A relaxation stops, often at its first step in the second functional, once it is predicted to gain under 4 meV more in the first or 8 meV in the second, and that gain is counted. One that runs out of steps may have up to 50 meV left. The size correction (after Kumagai and Oba) uses a static permittivity of 13 to 29 by axis.", "The remaining notes are on the crystal's structure and ground state.", "The gap in r²SCAN is typically 20 to 30% too narrow, by our tests."], "caution": "Some of these results are doubtful; see the notes after them.", "values": {"host_band_gap_eV": 4.65, "stable_charges": null, "transition_levels": [{"charges": "+1/0", "above_valence_band_eV": null, "below_conduction_band_eV": null}]}, "structure": {"cell": {"a": 8.656, "b": 5.429, "c": 10.803, "beta": 112.31}, "sites": [["Pb", "2a", 0.1837, 0, 0.202], ["Pb", "2a", 0.3122, 0.4523, 0.5213], ["Nb", "2a", 0.342, 0.4465, 0.9302], ["Se", "2a", 0.1142, 0.9479, 0.7932], ["Se", "2a", 0.483, 0.4443, 0.2715], ["Cl", "2a", 0.1421, 0.9306, 0.4523], ["O", "2a", 0.0918, 0.3998, 0.2654], ["O", "2a", 0.1262, 0.2184, 0.8807], ["O", "2a", 0.1759, 0.7344, 0.923], ["O", "2a", 0.3185, 0.3815, 0.1267], ["O", "2a", 0.3289, 0.505, 0.7648], ["O", "2a", 0.421, 0.6967, 0.3339], ["O", "2a", 0.4383, 0.2198, 0.3672], ["O", "2a", 0.4695, 0.1415, 0.9637]], "relaxed_in": "r²SCAN", "starting_structure": "a measured one from the Crystallography Open Database"}, "ground_state": {"method": "r²SCAN", "program": "our DFT code", "energy_above_hull_meV_per_atom": 0, "magnetic_order": "none"}, "notes_on_the_results": {"notes": ["VASP then ran DD-RSH-CAM on two of the defect's structures and on the perfect cell, with the atoms held. Those are the states that were stable in r²SCAN or might become so, and the hybrid hasn't tested any other charge. The valence-band top is the perfect cell's highest level, moved by r²SCAN's step from its k-point to the true top, and the gap of 4.7 eV is DD-RSH-CAM's by our DFT code. These values leave out spin–orbit coupling, which hardly changes the ground state's gap. DD-RSH-CAM's share of exact exchange falls from 100% at short range to 24% at long range, which is the inverse of the crystal's electronic permittivity, and is half way between at 0.4 Å. Where a band edge is made of d levels whose shell isn't full, DD-RSH-CAM's gap can be far too wide: by 1 to 3 eV in the monoxides from MnO to NiO (Liu et al., 2020, J. Phys.: Condens. Matter 32, 015502). In our tests it is 0.7 eV too wide in TiO₂, whose shell is empty, and in LiCoO₂, whose cobalt has no moment, it is 6.5 eV where HSE06 gives 4.2.", "The study in r²SCAN has these doubts. An electron traps itself beside it by 0.24 eV, and in the perfect crystal by 0.17 eV, so the defect hardly binds it, and the energy and levels at a charge of 0 aren't counted. The hybrid ran only on its structures, so a level beside a charge of 0 isn't settled here either.", "As the Fermi level rises through the gap, the defect's charge seems to go from +1 to 0. (+1/0) isn't settled, and came out 3.80 eV above the valence-band top and 0.85 eV below the conduction-band bottom. No negative state was found to be stable in the gap (but no starting structure put a second electron into the first one's distortion).", "Counting from the valence-band top, the study from r²SCAN's energies, in HSE06's gap of 3.6 eV, has (+1/0) at 3.35 eV. That puts (+1/0) 0.24 eV below HSE06's conduction-band bottom. That study's energy at a charge of 0 isn't plain r²SCAN's, whose self-interaction tends to spread a carrier. The trapped electron's energy is taken from its orbital, as calculated in the same structure without that carrier. Not all of that study's levels are settled.", "At a charge of +1, its 3 nearest Pb (at first 2.89 to 3.15 Å away) move by 0.1 to 0.4 Å outwards, its 4 nearest O (at first 3.18 to 3.45 Å away) move by up to 0.2 Å inwards, and its nearest Se (at first 3.48 Å away) moves by under 0.05 Å on average. At a charge of 0, with one unpaired electron and 76% of the atoms' spin on one Nb, its 3 nearest Pb (at first 2.89 to 3.15 Å away) move by up to 0.4 Å outwards, its 4 nearest O (at first 3.18 to 3.45 Å away) move by up to 0.2 Å inwards, and its nearest Se (at first 3.48 Å away) moves by under 0.05 Å on average.", "At a charge of 0, DD-RSH-CAM leaves a force of 1.7 eV/Å, net of any in the perfect cell, on an atom, so that state might gain up to some tenths of an eV by relaxing."]}, "run_times": {"this_property": ["Our DFT code, r²SCAN DFPT permittivity and Born charges with their ground state (28 atoms, 36 k-points, further k-points of its own for the field's response): 49 s on 16 vCPUs (AMD EPYC).", "Our DFT code, RPA@r²SCAN dielectric matrix at one q-point with its ground state (28 atoms, 2 k-points, 1,959 empty bands, 150 eV screening cutoff): 2.4 min on 16 vCPUs (Intel Xeon).", "Our DFT code, DD-RSH-CAM single point (28 atoms, 30 k-points): 9.0 min on 32 vCPUs (AMD EPYC).", "Our DFT code, DD-RSH-CAM's screened stand-in single point with band energies (28 atoms, 30 k-points, bands at 2 k-points): 7.3 min on 32 vCPUs (Intel Xeon).", "Our DFT code, r²SCAN single point (28 atoms, 24 k-points): 23 s on 4 vCPUs (AMD EPYC).", "Our DFT code, r²SCAN single point (28 atoms, 96 k-points): 22 s on 16 vCPUs (AMD EPYC).", "Our DFT code, HSE06 single point with band energies (28 atoms, 30 k-points, bands at 2 k-points): 3.6 min on 32 vCPUs (Intel Xeon).", "Our DFT code, r²SCAN single point with band energies (28 atoms, 50 k-points, bands at 4 k-points): 15 s on 16 vCPUs (AMD EPYC).", "Our DFT code, r²SCAN DFPT Γ-point phonons, permittivity and Born charges with their ground state (28 atoms, 36 k-points, further k-points of its own for the field's response): 2.9 min on 16 vCPUs (AMD EPYC).", "pydefect, finite-size charge corrections, 12 runs: 2 to 4 s each on 4 vCPUs, summing to 33 s.", "Its runs, timed or not, include those on the perfect crystal, and the semilocal search for the defect's structures."]}}